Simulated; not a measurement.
{"formula": "Eu6In2NH", "space_group": "Fm-3m", "property": "orbital make-up of the electronic states", "method": {"name": "r²SCAN+rVV10, with Löwdin's projections of the states", "program": "our DFT code", "known_error": "In our tests on 61 crystals, our DFT code and VASP agreed within 0.05 eV on a centre and 1 point on a share nine times in ten, but another choice of orbitals often changes a share by 10 to 60% of itself, and typically moves a centre by 0.1 eV, or by 0.3 for an early metal's d and 0.7 for a metal's p."}, "notes": ["Our DFT code projects the states on free atoms' orbitals, made orthogonal by Löwdin's method, and our own script averages over energy, so counts and shares are approximate.", "A shell's centre is the mean energy of the middle 80% of its filled states, over all its element's atoms, and its marks are the means around their 10% and 90% points. Its count includes its share of the bonds, so a formally empty shell has one too.", "What a shell has below the lowest energy that is counted, as in the 2s bands of N, O and F, is left out, so its count can be short.", "Energies are from the Fermi level, and states are counted down to −12 eV, or −17 for In 5s. A shell may have gaps between its marks, so its centre is a mean and needn't be a level. Weight in a distant band can pull a mark far out, and the centre too.", "Densities of states are of both spins, and are converged to about 5%, except beside narrow peaks and in dips. Those at the Fermi level are averaged over about 0.1 eV, so beside a steep edge they take in its tail.", "The rest of the states lies in shells that aren't named, such as most elements' outer s, or in no orbital, as between the atoms. Most metals' empty p shells aren't projected on, so their neighbours' counts and shares take in part of that weight.", "The d shell of Eu is wide enough to take in part of the neighbours' states, so its weight in the filled states and at the Fermi level can be too high.", "These states are calculated without spin–orbit coupling, which would split Eu 4f and In 5p.", "The remaining notes are on the crystal's structure and ground state.", "r²SCAN can make the volume of a compound of divalent Eu 5% too small. It also binds trivalent Eu too weakly, by about 0.6 eV for each Eu atom beyond its usual error, in our test against measurement."], "caution": "The crystal's structure or ground state is in some doubt; see the notes after the results.", "structure": {"cell": {"a": 10.131}, "sites": [["Eu", "24e", 0.242, 0, 0], ["In", "8c", 0.25, 0.25, 0.25], ["N", "4a", 0, 0, 0], ["H", "4b", 0.5, 0.5, 0.5]], "relaxed_in": "r²SCAN+rVV10", "starting_structure": "a guess, made by putting other elements into another crystal's structure, and relaxing or resizing it with learned potentials"}, "values": {"filled_shells": {"Eu 5d": {"electrons_per_atom": 1.4, "centre_eV": -1.9, "lower_mark_eV": -5.0, "upper_mark_eV": -0.2}, "Eu 4f": {"electrons_per_atom": 6.8, "centre_eV": -0.37, "lower_mark_eV": -0.5, "upper_mark_eV": -0.2}, "In 5s": {"electrons_per_atom": 1.1, "centre_eV": -5.08, "lower_mark_eV": -5.6, "upper_mark_eV": -4.1}, "In 5p": {"electrons_per_atom": 2.2, "centre_eV": -1.01, "lower_mark_eV": -2.0, "upper_mark_eV": -0.2}, "N 2p": {"electrons_per_atom": 3.9, "centre_eV": -3.01, "lower_mark_eV": -3.4, "upper_mark_eV": -2.3}, "H 1s": {"electrons_per_atom": 1.2, "centre_eV": -4.67, "lower_mark_eV": -5.4, "upper_mark_eV": -2.7}}, "states_at_the_fermi_level_per_eV_per_atom": 1.16, "mean_states_per_eV_per_atom_in_ranges_from_the_fermi_level": {"−1.5 to 0 eV": 3.3, "−0.3 to 0 eV": 4.38, "0 to 0.3 eV": 0.67, "0 to 1.5 eV": 0.56}, "shares_at_the_fermi_level_percent": {"Eu 4f": 54, "Eu 5d": 26, "In 5p": 17, "N 2p": 1, "the rest": 2}, "states_at_the_fermi_level_per_eV_per_atom_of_its_element": {"Eu 5d": 0.49, "Eu 4f": 1.05, "In 5s": 0.016, "In 5p": 0.98, "N 2p": 0.071, "H 1s": 0.004}}, "ground_state": {"method": "r²SCAN+rVV10", "program": "our DFT code", "energy_above_hull_meV_per_atom": 0, "magnetic_order": "antiferromagnetic", "kind_of_order_is_decided_in_this_method": false}, "notes_on_the_results": {"notes": ["Within 1.5 eV of the Fermi level the density of states, per eV and atom and averaged over about 0.1 eV, is highest (12.34) at −0.35 eV. It stays above half of that from −0.53 to −0.23 eV. Within 1.5 eV of the Fermi level it is lowest (0.11) at +0.40 eV.", "The remaining notes are on the crystal's structure and ground state.", "The magnetic order is undecided, since the lowest states are too close to rank with confidence.", "In its magnetic order, a distortion strains the crystal by up to 1.7% and shifts atoms by up to 0.02 Å, which is averaged out in the structure that is given.", "r²SCAN puts europium's filled 4f states too high, which often closes a gap. In that functional the crystal's electrons nearly fill whole bands, so the real one may well be a semiconductor.", "r²SCAN+rVV10 can choose the wrong magnetic order in a metal."]}, "run_times": {"this_property": ["Our DFT code, r²SCAN+rVV10 single point with density of states (20 atoms, 100 k-points, 700-point k-mesh for the density of states, spin-polarised): 2.5 min on 16 vCPUs (Intel Xeon)."]}}